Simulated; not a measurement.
{"formula": "YGe", "space_group": "Cmcm", "property": "vacancy", "of": {"defect": "Y vacancy", "charge": 0}, "method": {"name": "r²SCAN supercell, relaxed in a fixed cell", "program": "dft", "known_error": "In 25 pure metals the vacancy's energy was 0.3 eV from the measured one on average and up to 1.1 eV off; no alloy or metallic compound was checked, and of magnetic compounds only two oxides, whose O vacancies were 0.3 and 0.9 eV too high."}, "notes": ["It is in a supercell of 48 atoms that repeats every 10.7 Å.", "Its cell was run without spin, so no moment was looked for.", "In the compound the chemical potential of Y is at most its element's, and wherever it is lower, the vacancy costs less by as much."], "structure": {"cell": {"a": 4.286, "b": 10.728, "c": 3.955}, "sites": [["Y", "4c", 0, 0.1384, 0.25], ["Ge", "4c", 0, 0.4152, 0.25]], "relaxed_in": "r²SCAN", "starting_structure": "a calculated one from the Materials Project"}, "values": {"formation_energy_with_its_atom_put_in_its_element_eV": 3.19, "the_same_with_no_atom_moved_eV": 3.38, "element_as": "hcp Y (space group P6_3/mmc, ferromagnetic in r²SCAN, unlike the real metal; the moments lower it by about 40 meV per atom)", "change_of_net_moment_muB": null}, "ground_state": {"method": "r²SCAN", "program": "dft", "energy_above_hull_meV_per_atom": 0, "magnetic_order": "none"}, "notes_on_the_results": {"notes": ["Relaxing moves the nearest atoms: 7 Ge by between 0.05 Å inwards and 0.11 Å outwards.", "A learned potential (PET-OMat) gave DFT its first guess, and found no other low minimum by pushing the atoms around this vacancy."]}, "run_times": {"this_property": ["The learned potential PET-OMat, relaxations of a supercell with a vacancy (47 atoms, 1 defect position): 20 s on 16 vCPUs (Intel Xeon).", "r²SCAN relaxation in a fixed cell, 2 runs (16 k-points): 98 s (47 atoms, 4 steps) and 2.0 min (48 atoms, 3 steps) on 16 vCPUs (AMD EPYC).", "r²SCAN single point, 2 runs (4 atoms): 2 s (192 k-points) and 7 s (1,728 k-points) on 4 vCPUs (AMD EPYC).", "r²SCAN single point, 2 runs (47 atoms): 42 s (16 k-points) and 4.1 min (144 k-points) on 16 vCPUs.", "Together these used 2.3 vCPU-hours.", "Its runs, timed or not, include those on the perfect crystal, but not any shared ones behind its element's energy."]}}